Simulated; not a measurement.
{"material": "amorphous SiO₂/largely crystalline HfO₂ with an oxide layer of 75% Ge and 25% Dy", "family": "dipole layers between amorphous silica and largely crystalline hafnia", "design": {"dopant": "Dy", "codopant": "Ge", "share": 75}, "added_cations_1e14_per_cm2": {"Dy": 1.81, "Ge": 5.44}, "method": "Learned potentials made this structure. NEP89 quenched the two films, and PET-MAD relaxed them, and then, with every mass set to 25 u, melted the middle of the stack at 5000 K, held it at 3200 K for 4.5 ps, cooled it to 1400 K in 9 ps and then to 100 K, and relaxed it. r²SCAN in our DFT code at 500 eV (PAW, Γ point, dipole correction) then relaxed it for up to 12 steps, towards 0.12 eV/Å. Atoms tagged 0 stayed where the potentials put them, and those tagged 2 moved as one body. The undoped stacks' and crystalline oxides' values were calculated beforehand in our DFT code, with the same PAW files. A threshold shift is the vacuum step of a blank, which is the same stack with a layer of HfO₂, less this stack's. The learned potential is poor for open 4f shells, so it melted Y in place of Dy, and only the DFT relaxation tells the two apart. There Dy is trivalent, with its 4f electrons held in the core, so their levels are left out of the gap.", "check_against_measurements": "This method missed its check: for six elements, differences between mean shifts were 0.32 V off, where 0.25 was allowed and predicting no change gives 0.44. That supports a large change's direction, and not its size. The other quantities are unchecked. Measured with Dy alone, in other stacks: about −0.25 V from a 1 nm cap, of which an unknown share reached the interface (Van Elshocht et al., Journal of Vacuum Science and Technology B 27, 209, 2009). No measured shift was compared for Ge.", "limits": "There is no silicon channel, gate metal or fixed charge, and the layer was put at the interface by hand. The potentials have no explicit long-range electrostatics. PET-MAD's energies favour large dipoles more than r²SCAN's do, so it probably exaggerates differences between layers. The slab's free faces can set its gap. The melt's height is fixed by an assumed volume for each oxide, which the added thickness mostly repeats.", "note": "This is one small glass. Its step scatters from glass to glass by 0.6 to 1.2 V, depending on the layer, so only the mean of many is a prediction. A state's shares are as our DFT code divides it among the atoms, and another division would give other shares.", "caution": "Some of these results are doubtful; see the notes after them.", "zero_of_the_shifts": "The blank only adds HfO₂ to HfO₂, which should shift nothing, yet its vacuum step lies 0.26 ± 0.05 V from that of the stack with no layer, for an unknown cause. So the zero of these shifts is unsure by about that much, and those from the blank were mostly more negative than the measured ones. This layer's mean shift is negative from the blank and positive from the stack with no layer, so the calculation doesn't show which way it moves a threshold.", "threshold_shift_of_all_cells_V": {"mean": -0.14, "standard_error": 0.072, "cells": 127, "mean_from_the_stack_with_no_layer": 0.128}, "r2SCAN": {"vacuum_step_hafnia_less_silica_eV": -1.968, "slab_gap_eV": 4.176, "highest_filled_state_shares": {"O": 0.94, "Si": 0.0, "Hf": 0.05, "Ge": 0.0, "Dy": 0.0}, "lowest_empty_state_shares": {"O": 0.52, "Si": 0.01, "Hf": 0.36, "Ge": 0.1, "Dy": 0.01}, "threshold_shift_V": 0.11, "largest_force_left_eV_per_angstrom": 0.107, "dopants": {"Dy": {"effective_coordination_number": 4.1, "oxygen_bond_angstrom": 2.206, "share_of_its_oxygens_on_Si": 0.67, "share_of_its_oxygens_on_Hf": 0.33}, "Ge": {"effective_coordination_number": 3.97, "oxygen_bond_angstrom": 1.759, "share_of_its_oxygens_on_Si": 0.23, "share_of_its_oxygens_on_Hf": 0.64}}, "Si_O_Si_bridges": 42, "oxygens_on_one_Si": 12, "O_O_bonds": 0}, "structure_from_the_learned_potentials": {"cell_angstrom": [10.5, 10.5, 29.0], "elements": "O O Si O Si O O O O O Si Si O O O O O O O Si O O Si O O O O O Si O O O O Si O Si O Si O O Si O O O Si O O O Si O Si Si Si Si Si O O O O O O O O O Si Si Si Si O Si O Si Hf O O O Hf Hf O O O O O O Hf Hf O O O O O O O O O O O O O O O Hf Hf O O Hf Hf O O Hf Hf O O O Hf O O Hf Hf Hf O Hf O O O O O Hf O O Hf Hf O Hf O O O O Hf Hf O O Hf Hf Ge O O Dy O Ge O O O O O O Ge O O O Ge O Ge Dy O Ge O", "tags": "00010011011110000011101100110101000001010110010010111111110011111000000011221221212122212111122122222211211112222122112211212112221121111212111211111111111111111111111", "positions_angstrom": [[3.497, 2.172, 6.163], [4.709, 10.22, 8.49], [0.591, 2.062, 8.525], [7.404, 2.454, 9.665], [2.102, 1.363, 6.173], [1.678, 7.81, 5.065], [0.668, 2.059, 10.113], [4.644, 2.131, 12.865], [9.574, 1.588, 8.181], [8.515, 0.647, 10.625], [6.602, 5.89, 9.596], [8.558, 5.695, 11.616], [5.092, 6.23, 10.113], [1.025, 2.388, 5.508], [9.637, 4.157, 6.256], [4.038, 8.484, 5.717], [7.383, 0.137, 8.132], [5.687, 0.768, 6.323], [4.143, 8.498, 10.854], [3.562, 8.378, 12.393], [9.634, 6.402, 10.578], [10.448, 8.305, 8.798], [4.673, 1.037, 9.503], [7.372, 5.029, 10.742], [1.365, 6.654, 7.446], [8.922, 6.267, 7.877], [7.524, 7.309, 9.487], [2.306, 7.457, 9.662], [2.509, 8.99, 5.823], [9.28, 7.929, 14.46], [2.26, 10.498, 5.298], [3.472, 1.529, 10.438], [4.19, 7.248, 8.094], [8.236, 1.189, 9.0], [9.948, 6.637, 5.53], [6.011, 10.142, 7.464], [7.526, 5.428, 5.836], [3.957, 7.356, 9.709], [5.747, 3.474, 6.238], [6.014, 0.647, 14.52], [4.978, 2.168, 6.777], [7.869, 6.735, 12.618], [9.222, 4.51, 12.527], [4.911, 2.234, 8.421], [9.001, 5.64, 6.385], [6.891, 8.906, 13.631], [5.216, 6.1, 6.198], [1.629, 1.094, 7.722], [10.088, 4.38, 13.934], [0.963, 3.523, 7.885], [5.578, 9.598, 14.271], [9.195, 7.173, 9.183], [5.989, 2.045, 13.734], [3.311, 2.225, 11.913], [7.796, 7.624, 13.948], [3.556, 6.846, 12.853], [4.459, 9.525, 13.118], [2.92, 3.762, 11.96], [6.573, 4.87, 8.291], [2.074, 9.091, 7.376], [7.212, 2.064, 12.565], [5.819, 0.732, 10.642], [0.68, 3.291, 13.566], [2.144, 1.278, 12.563], [7.145, 1.539, 11.033], [6.244, 4.941, 6.684], [4.938, 7.596, 6.726], [1.471, 7.997, 8.371], [6.199, 8.6, 6.998], [1.042, 6.544, 5.847], [1.518, 5.007, 5.563], [0.704, 3.779, 6.283], [9.922, 9.375, 19.787], [8.25, 5.082, 20.146], [6.395, 6.492, 22.12], [9.895, 3.968, 21.93], [6.595, 3.692, 19.88], [8.145, 5.376, 22.412], [8.141, 9.255, 23.866], [8.104, 10.228, 20.401], [6.395, 3.967, 21.928], [6.32, 7.531, 18.029], [2.895, 6.491, 22.121], [8.152, 1.695, 16.441], [4.644, 5.377, 22.412], [1.143, 0.129, 22.398], [8.148, 6.816, 23.932], [3.152, 7.696, 18.129], [9.894, 1.248, 22.112], [2.569, 3.929, 15.75], [3.356, 10.211, 17.863], [9.019, 6.974, 17.128], [9.374, 3.81, 18.082], [4.642, 9.256, 23.869], [4.645, 6.816, 23.935], [0.698, 5.018, 20.072], [6.392, 9.219, 21.916], [4.643, 4.002, 23.881], [9.895, 6.494, 22.11], [4.642, 1.56, 23.926], [9.895, 9.222, 21.914], [6.395, 7.966, 23.502], [4.675, 6.375, 18.606], [4.541, 10.48, 20.182], [2.895, 9.217, 21.916], [3.056, 8.776, 16.387], [9.812, 6.244, 18.99], [5.308, 5.077, 17.021], [0.481, 2.122, 16.495], [1.144, 5.376, 22.411], [9.895, 7.964, 23.497], [1.145, 4.003, 23.883], [1.144, 1.56, 23.928], [4.984, 5.225, 20.183], [2.895, 7.965, 23.503], [2.894, 1.243, 22.11], [6.5, 0.004, 18.343], [2.678, 3.495, 19.829], [9.895, 2.71, 23.51], [6.394, 2.709, 23.508], [8.411, 7.828, 19.639], [2.407, 1.941, 16.342], [8.143, 4.002, 23.884], [0.498, 7.745, 19.303], [2.893, 3.967, 21.927], [2.655, 6.613, 15.722], [2.818, 2.199, 18.275], [4.643, 0.127, 22.396], [1.14, 6.815, 23.932], [6.394, 1.244, 22.114], [6.664, 8.904, 19.81], [3.051, 9.155, 19.699], [8.144, 1.56, 23.93], [9.823, 3.262, 20.009], [8.027, 2.427, 20.227], [6.304, 2.822, 18.011], [0.447, 5.752, 14.208], [1.143, 9.255, 23.868], [0.092, 7.175, 15.696], [8.144, 0.13, 22.397], [4.518, 2.03, 16.462], [7.703, 9.338, 16.288], [4.756, 1.267, 18.519], [2.894, 2.709, 23.506], [2.25, 5.313, 16.838], [6.164, 3.304, 14.781], [10.474, 0.238, 13.495], [2.569, 5.112, 13.578], [4.648, 2.663, 19.988], [7.44, 7.652, 16.693], [2.046, 8.928, 12.782], [0.589, 5.736, 17.208], [9.166, 4.002, 15.225], [2.995, 5.002, 18.404], [2.548, 0.24, 15.149], [9.517, 10.445, 18.153], [1.644, 10.409, 13.629], [4.793, 7.931, 20.012], [1.078, 2.422, 20.169], [1.113, 8.759, 16.017], [5.604, 3.448, 16.473], [4.881, 8.921, 15.57], [8.012, 0.201, 17.348], [10.427, 1.838, 12.065], [1.288, 10.131, 20.243], [9.443, 2.898, 16.583], [7.042, 6.84, 15.202]]}, "structure_after_r2SCAN": {"cell_angstrom": [10.5, 10.5, 29.0], "elements": "O O Si O Si O O O O O Si Si O O O O O O O Si O O Si O O O O O Si O O O O Si O Si O Si O O Si O O O Si O O O Si O Si Si Si Si Si O O O O O O O O O Si Si Si Si O Si O Si Hf O O O Hf Hf O O O O O O Hf Hf O O O O O O O O O O O O O O O Hf Hf O O Hf Hf O O Hf Hf O O O Hf O O Hf Hf Hf O Hf O O O O O Hf O O Hf Hf O Hf O O O O Hf Hf O O Hf Hf Ge O O Dy O Ge O O O O O O Ge O O O Ge O Ge Dy O Ge O", "tags": "00010011011110000011101100110101000001010110010010111111110011111000000011221221212122212111122122222211211112222122112211212112221121111212111211111111111111111111111", "positions_angstrom": [[3.497, 2.172, 6.163], [4.709, 10.22, 8.49], [0.591, 2.062, 8.525], [7.409, 2.479, 9.603], [2.102, 1.363, 6.173], [1.678, 7.81, 5.065], [0.692, 2.058, 10.11], [4.66, 2.256, 12.857], [9.574, 1.588, 8.181], [8.509, 0.678, 10.617], [6.613, 5.903, 9.585], [8.598, 5.686, 11.535], [5.109, 6.256, 10.122], [1.025, 2.388, 5.508], [9.637, 4.157, 6.256], [4.038, 8.484, 5.717], [7.383, 0.137, 8.132], [5.687, 0.768, 6.323], [4.207, 8.608, 10.724], [3.682, 8.515, 12.277], [9.681, 6.379, 10.514], [10.448, 8.305, 8.798], [4.675, 1.037, 9.496], [7.397, 5.008, 10.699], [1.365, 6.654, 7.446], [8.922, 6.267, 7.877], [7.542, 7.32, 9.488], [2.32, 7.468, 9.664], [2.509, 8.99, 5.823], [9.386, 7.948, 14.246], [2.26, 10.498, 5.298], [3.483, 1.531, 10.434], [4.19, 7.248, 8.094], [8.236, 1.189, 9.0], [9.948, 6.637, 5.53], [6.011, 10.142, 7.464], [7.526, 5.428, 5.836], [3.973, 7.374, 9.691], [5.747, 3.474, 6.238], [6.173, 0.751, 14.384], [4.978, 2.168, 6.777], [7.892, 6.753, 12.489], [9.321, 4.54, 12.443], [4.911, 2.234, 8.421], [9.001, 5.64, 6.385], [7.015, 9.006, 13.443], [5.216, 6.1, 6.198], [1.629, 1.094, 7.722], [10.234, 4.473, 13.812], [0.963, 3.523, 7.885], [5.72, 9.715, 14.104], [9.205, 7.181, 9.161], [6.061, 2.167, 13.636], [3.34, 2.303, 11.866], [7.876, 7.695, 13.774], [3.721, 6.986, 12.738], [4.578, 9.678, 12.971], [2.975, 3.846, 11.834], [6.573, 4.87, 8.291], [2.074, 9.091, 7.376], [7.25, 2.219, 12.46], [5.829, 0.778, 10.638], [0.764, 3.313, 13.519], [2.179, 1.384, 12.553], [7.154, 1.6, 10.98], [6.244, 4.941, 6.684], [4.938, 7.596, 6.726], [1.471, 7.997, 8.371], [6.199, 8.6, 6.998], [1.042, 6.544, 5.847], [1.518, 5.007, 5.563], [0.704, 3.779, 6.283], [10.123, 9.392, 19.569], [8.455, 5.132, 19.972], [6.609, 6.511, 21.909], [10.109, 3.988, 21.719], [6.801, 3.746, 19.669], [8.359, 5.396, 22.201], [8.355, 9.275, 23.655], [8.313, 10.264, 20.187], [6.609, 3.987, 21.717], [6.474, 7.638, 17.845], [3.108, 6.51, 21.91], [8.39, 1.783, 16.227], [4.858, 5.397, 22.201], [1.357, 0.148, 22.187], [8.362, 6.836, 23.721], [3.318, 7.769, 17.955], [10.108, 1.268, 21.901], [2.777, 4.05, 15.545], [3.56, 10.272, 17.688], [9.165, 7.021, 16.916], [9.53, 3.947, 17.925], [4.856, 9.276, 23.659], [4.859, 6.835, 23.724], [0.917, 5.033, 19.852], [6.606, 9.239, 21.705], [4.857, 4.022, 23.67], [10.109, 6.514, 21.899], [4.856, 1.58, 23.716], [10.109, 9.242, 21.703], [6.609, 7.986, 23.291], [4.845, 6.452, 18.438], [4.786, 10.52, 19.975], [3.108, 9.237, 21.705], [3.216, 8.848, 16.202], [9.972, 6.266, 18.77], [5.545, 5.172, 16.896], [0.672, 2.312, 16.369], [1.357, 5.396, 22.2], [10.109, 7.984, 23.286], [1.359, 4.022, 23.672], [1.358, 1.58, 23.718], [5.179, 5.27, 19.987], [3.108, 7.985, 23.292], [3.108, 1.263, 21.899], [6.713, 0.093, 18.121], [2.858, 3.551, 19.618], [10.108, 2.73, 23.299], [6.608, 2.729, 23.297], [8.587, 7.875, 19.406], [2.582, 2.066, 16.144], [8.357, 4.022, 23.673], [0.67, 7.754, 19.077], [3.107, 3.986, 21.716], [2.928, 6.712, 15.55], [2.995, 2.263, 18.072], [4.857, 0.147, 22.185], [1.354, 6.835, 23.721], [6.608, 1.263, 21.903], [6.847, 8.983, 19.597], [3.263, 9.214, 19.497], [8.358, 1.58, 23.719], [10.034, 3.292, 19.82], [8.227, 2.476, 20.01], [6.518, 2.869, 17.803], [0.635, 5.832, 14.009], [1.357, 9.275, 23.658], [0.211, 7.246, 15.485], [8.358, 0.15, 22.186], [4.684, 2.142, 16.263], [7.923, 9.414, 16.086], [4.948, 1.324, 18.316], [3.108, 2.729, 23.295], [2.444, 5.426, 16.641], [6.322, 3.433, 14.642], [10.536, 0.259, 13.434], [2.762, 5.234, 13.432], [4.846, 2.712, 19.769], [7.593, 7.745, 16.513], [2.165, 9.034, 12.672], [0.768, 5.799, 16.968], [9.31, 4.201, 15.127], [3.187, 5.073, 18.196], [2.671, 0.311, 15.046], [9.724, 10.493, 17.946], [1.711, 10.47, 13.563], [4.979, 7.98, 19.843], [1.285, 2.447, 19.979], [1.265, 8.806, 15.797], [5.781, 3.551, 16.323], [5.042, 9.028, 15.403], [8.228, 0.286, 17.134], [10.426, 1.891, 12.049], [1.486, 10.149, 20.036], [9.615, 3.042, 16.425], [7.124, 6.949, 15.04]]}, "notes_on_the_results": {"known_limit": "Where our DFT code holds a lanthanide's 4f shell in the core, it uses pslibrary's PAW files with an added f projector. That projector was set by agreement with VASP, so a repeat in VASP isn't wholly independent. "}, "run_times": ["melt and quench of 2 cells with the learned potential PET-MAD, 64 runs (167 atoms): 2,056 to 4,812 s each on 4 vCPUs (AMD EPYC, Intel Xeon).", "r²SCAN relaxation in our DFT code, 127 runs (167 atoms): 103 to 2,742 s each on 16 vCPUs (AMD EPYC, Intel Xeon).", "HSE06 single point in our DFT code, 4 runs (167 atoms): 572 to 2,752 s each on 16 vCPUs (AMD EPYC, Intel Xeon)."]}